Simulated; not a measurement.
{"formula": "La2Pd4AsP3", "space_group": "P-4m2", "property": "band gap", "method": {"name": "HSE06, without phonons or spin–orbit coupling", "program": "dft", "known_error": "In our tests HSE06 closed several narrow gaps, of up to 0.3 eV, and an optical one of 0.75 eV. A zero can also be false where the real crystal has a lower symmetry."}, "values": {"band_gap_eV": 0.0}, "structure": {"cell": {"a": 4.373, "c": 9.639}, "sites": [["La", "2g", 0, 0.5, 0.2497], ["Pd", "1a", 0, 0, 0], ["Pd", "1b", 0.5, 0.5, 0], ["Pd", "2g", 0, 0.5, 0.6205], ["As", "1c", 0.5, 0.5, 0.5], ["P", "1d", 0, 0, 0.5], ["P", "2g", 0, 0.5, 0.87]], "relaxed_in": "r²SCAN", "starting_structure": "a calculated one from the Alexandria database"}, "ground_state": {"method": "r²SCAN", "program": "dft", "energy_above_hull_meV_per_atom": 45, "band_gap_eV": 0.0, "magnetic_order": "none"}, "run_times": {"this_property": ["HSE06 single point with band energies (10 atoms, 72 k-points, bands at 6 k-points): 27 s on 16 vCPUs (AMD EPYC)."]}}